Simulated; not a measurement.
{"formula": "SrYPdSe3", "space_group": "Cmcm", "property": "Bader charges", "method": {"name": "r²SCAN, with Bader's analysis of the density", "program": "our DFT code", "known_error": "In our tests on over 100 crystals, our DFT code's and VASP's mean charges of an element differed by 0.01 e in the median, and by about 0.3 e at most, in perchlorates, where our DFT code's match a calculation with all the electrons."}, "notes": ["Sites are numbered by element in the order of the structure's list, and are given only where an element's atoms differ by 0.05 e or more.", "A Bader charge is not an oxidation state: in a salt it's usually smaller, and in an alloy it also counts how the atoms share the space.", "Our own script averages the atoms' charges, and gives any maximum of the density on a bond between two like atoms of a non-metal or metalloid to those atoms.", "Electrons between the atoms, as in an electride, count as an atom's unless the density has a maximum there."], "values": {"mean_charges_e": {"Sr": 1.52, "Y": 1.93, "Pd": -0.15, "Se": -1.1}, "charges_of_unlike_sites_e": {"Se1": -0.97, "Se2": -1.17}, "mean_basin_volumes_Å3": {"Sr": 19.4, "Y": 14.9, "Pd": 20.4, "Se": 31.3}}, "structure": {"cell": {"a": 4.047, "b": 13.97, "c": 10.51}, "sites": [["Sr", "4c", 0, 0.2431, 0.25], ["Y", "4a", 0, 0, 0], ["Pd", "4c", 0, 0.5209, 0.25], ["Se", "4c", 0, 0.914, 0.25], ["Se", "8f", 0, 0.3594, 0.5623]], "relaxed_in": "r²SCAN", "starting_structure": "a calculated one from the Open Quantum Materials Database"}, "ground_state": {"method": "r²SCAN", "program": "our DFT code", "energy_above_hull_meV_per_atom": 92, "magnetic_order": "none"}, "run_times": {"this_property": ["Our DFT code, r²SCAN single point with Bader charges (12 atoms, 288 k-points): 72 s on 4 vCPUs (Intel Xeon)."]}}